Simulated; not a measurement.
{"material": "K₀.₅Na₀.₅Ta₀.₅Sb₀.₅O₃/LaAl₀.₅Y₀.₅O₃ on K₀.₅Na₀.₅Ta₀.₅Sb₀.₅O₃(001)", "family": "junctions of perovskite oxides", "design": {"substrate": "K0.5Na0.5Ta0.5Sb0.5O3", "face": "001", "first": "K0.5Na0.5Ta0.5Sb0.5O3", "second": "LaAl0.5Y0.5O3"}, "junction": "K₀.₅Na₀.₅Ta₀.₅Sb₀.₅O₃/LaAl₀.₅Y₀.₅O₃ on K₀.₅Na₀.₅Ta₀.₅Sb₀.₅O₃(001)", "structure": "perovskite", "substrate": "K₀.₅Na₀.₅Ta₀.₅Sb₀.₅O₃", "face": "(001)", "method": {"program": "dft", "version": "0.2.0 for most permittivities and relaxations of superlattices", "settings": "PAW at 520 eV. Each layer is relaxed in r²SCAN as a strained bulk crystal. Its band edges are those of a dielectric-dependent hybrid, which is PBE0 with its share of exact exchange set once to the inverse of the layer's electronic permittivity in r²SCAN. r²SCAN adds the shifts from a finer k-mesh and from spin–orbit coupling. The potentials at the atoms of an r²SCAN superlattice line up the two layers, whose middles are held while the interfaces relax, and the barriers are the mean of its two interfaces'."}, "check_against_measurements": {"summary": "The barrier for holes was compared with five measured junctions (Schafranek et al., 2011; Treske et al., 2015; Baniecki et al., 2017; Kim et al., 2019; Hoffmann et al., 2026), which are too few for a verdict. Two of the five are photoemission values that their authors think 0.3 and 0.4 eV too small, and two more junctions were left out since laboratories disagree. Its mean error was 0.58 eV in a value, more than the measured values' mean size of 0.34 eV, and 0.43 eV in a change between two junctions, which beats predicting no change (0.73 eV) only through one of the five. Two barriers calculated as 1.1 eV were measured as 0.16 and 0.30 eV, and one calculated as −0.54 eV as 0.15 eV. HSE06, which hadn't been chosen beforehand, did better on the same five, with 0.37 eV in a value and 0.16 eV in a change. The barrier for electrons did worse than predicting no change, with a mean error of 1.2 eV on six junctions, whose values were derived from valence offsets and gaps, or from tunnelling fits that their authors call underestimates (Kim et al., 2017 and 2019; Cho et al., 2021). Alloys and the gaps are unchecked.", "properties": {"barrier for holes": {"bar": "missed, with too few cases, an error in a change of 0.43 eV, against a bar of 0.35 and 0.73 for predicting no change, and an error in a value of 0.58 eV, against a bar of 0.17", "least_change_taken_as_resolved": "0.75 eV"}}, "failed": {"barrier for electrons": "an error in a change of 0.83 eV, against a bar of 0.13 and 0.27 for predicting no change"}}, "warnings": "An alloy is one small ordered cell, the interfaces are undoped, and the atoms don't vibrate. Whether a layer could be grown, or would relax its strain, separate or take another structure, is untested. Each bulk layer keeps a centre of inversion, so a ferroelectric is calculated unpolarised. The superlattice's free planes can polarise. In five junctions with a titanate, barring their moves in the plane changed the r²SCAN line-up by up to 0.05 eV. Relaxed in the DFT code's r²SCAN, eleven alloys' lattice constants lay from 0.1% below to 0.8% above the interpolated ones, so an alloy's strains can be out by that much. Two B cations in equal amounts are in rock-salt order, whose gap may be far from a random alloy's. The layers share an AO plane at one interface and a BO₂ plane at the other, and the barriers are the mean of the two. Those planes leave no charge even where the cations' valences differ, so any electron gas is left out.", "definitions": "The barrier for electrons is the second layer's conduction edge less the first's, and that for holes is the first's valence edge less the second's. Of the four methods, the last is the result, and the only one that the check against measurements speaks of. The substrate only sets the lattice in the plane. Strain is positive under tension, against a lattice that in an alloy is interpolated linearly between calculated ones.", "barriers_from_the_first_layer_into_the_second_eV": {"r²SCAN": {"electrons": 1.579, "holes": -0.37}, "HSE06": {"electrons": 1.925, "holes": -0.415}, "dielectric-dependent hybrid": {"electrons": 1.853, "holes": -0.537}, "that hybrid with spin–orbit coupling": {"electrons": 1.875, "holes": -0.544}}, "calculated_alignment": "staggered (type II)", "layers": [{"material": "K₀.₅Na₀.₅Ta₀.₅Sb₀.₅O₃", "is_an_ordered_model_of_an_alloy": true, "strains_along_the_cell_vectors_in_the_plane_percent": [0.0, 0.0], "principal_strains_in_the_plane_percent": [0.0, 0.0], "strain_along_the_growth_percent": 0.83, "mean_bonds_A": {"Ta–O": 1.972, "Sb–O": 1.967}, "mean_B_O_B_angles_degrees": {"in the plane": 172.4, "across the plane": 172.3}, "electronic_permittivity_r2scan": 4.03, "share_of_exact_exchange": 0.248, "orbitals_of_the_edges_r2scan": {"valence": {"O 2p": 0.999}, "conduction": {"O 2s": 0.199, "O 2p": 0.133, "Ta 6s": 0.008, "Ta 5d": 0.298, "Sb 5s": 0.36}}, "gap_eV": {"r²SCAN": 3.675, "HSE06": 4.761, "dielectric-dependent hybrid": 5.503, "that hybrid with spin–orbit coupling": 5.494}, "structure_before_relaxing_A": {"symbols": ["O", "O", "O", "O", "O", "O", "O", "O", "O", "O", "O", "O", "Ta", "Sb", "Sb", "Ta", "K", "Na", "K", "Na"], "cell": [[5.541, 0.0, 0.0], [0.0, 5.541, 0.0], [0.0, 0.0, 7.837]], "positions": [[1.246725, 1.523775, -0.195904], [4.017225, 1.246725, 0.195904], [1.523775, 4.294275, -0.195904], [4.294275, 4.017225, 0.195904], [0.27708, 0.0, 1.95925], [2.49342, 2.7705, 1.95925], [1.246725, 1.523775, 4.114404], [4.017225, 1.246725, 3.722596], [1.523775, 4.294275, 4.114404], [4.294275, 4.017225, 3.722596], [-0.27708, 0.0, 5.87775], [3.04758, 2.7705, 5.87775], [0.0, 0.0, 0.0], [2.7705, 2.7705, 0.0], [0.0, 0.0, 3.9185], [2.7705, 2.7705, 3.9185], [2.7705, 0.0, 1.95925], [0.0, 2.7705, 1.95925], [2.7705, 0.0, 5.87775], [0.0, 2.7705, 5.87775]]}, "structure_after_relaxing_A": {"symbols": ["O", "O", "O", "O", "O", "O", "O", "O", "O", "O", "O", "O", "Ta", "Sb", "Sb", "Ta", "K", "Na", "K", "Na"], "cell": [[5.541, 0.0, 0.0], [0.0, 5.541, 0.0], [-9e-05, 4.6e-05, 7.902007]], "positions": [[1.299739, 1.476062, 7.772096], [4.097663, 1.329457, 0.002362], [1.443247, 4.211589, 7.899644], [4.241171, 4.064984, 0.129911], [0.073264, 0.108668, 1.976892], [2.655916, 2.701613, 1.974086], [1.294817, 1.470362, 4.08095], [4.100206, 1.327526, 3.945852], [1.440704, 4.21352, 3.956155], [4.246092, 4.070684, 3.821057], [5.467645, -0.108622, 5.925115], [2.884994, 2.839432, 5.927921], [-0.0, -0.0, -0.0], [2.7705, 2.7705, -0.0], [-4.5e-05, 2.3e-05, 3.951003], [2.770455, 2.770523, 3.951003], [2.781362, -0.011554, 1.975465], [0.020482, 2.749379, 1.975528], [2.759548, 0.0116, 5.926542], [-0.020572, 2.791667, 5.926479]]}}, {"material": "LaAl₀.₅Y₀.₅O₃", "is_an_ordered_model_of_an_alloy": true, "strains_along_the_cell_vectors_in_the_plane_percent": [-2.48, -2.48], "principal_strains_in_the_plane_percent": [-2.48, -2.48], "strain_along_the_growth_percent": 3.19, "mean_bonds_A": {"Al–O": 1.923, "Y–O": 2.205}, "mean_B_O_B_angles_degrees": {"in the plane": 149.7, "across the plane": 152.4}, "electronic_permittivity_r2scan": 4.37, "share_of_exact_exchange": 0.229, "orbitals_of_the_edges_r2scan": {"valence": {"O 2p": 0.938, "La 5p": 0.027, "La 5d": 0.025, "La 4f": 0.005}, "conduction": {"O 2s": 0.009, "O 2p": 0.027, "Y 4d": 0.205, "La 5d": 0.214, "La 4f": 0.542}}, "gap_eV": {"r²SCAN": 4.884, "HSE06": 6.271, "dielectric-dependent hybrid": 6.82, "that hybrid with spin–orbit coupling": 6.825}, "structure_before_relaxing_A": {"symbols": ["O", "O", "O", "O", "O", "O", "O", "O", "O", "O", "O", "O", "Al", "Y", "Y", "Al", "La", "La", "La", "La"], "cell": [[5.541, 0.0, 0.0], [0.0, 5.541, 0.0], [0.0, 0.0, 8.157061]], "positions": [[1.246725, 1.523775, -0.203941], [4.017225, 1.246725, 0.203941], [1.523775, 4.294275, -0.203941], [4.294275, 4.017225, 0.203941], [0.277031, 0.0, 2.039265], [2.493469, 2.7705, 2.039265], [1.246725, 1.523775, 4.282471], [4.017225, 1.246725, 3.87459], [1.523775, 4.294275, 4.282471], [4.294275, 4.017225, 3.87459], [-0.277031, 0.0, 6.117796], [3.047531, 2.7705, 6.117796], [0.0, 0.0, 0.0], [2.7705, 2.7705, 0.0], [0.0, 0.0, 4.078531], [2.7705, 2.7705, 4.078531], [2.7705, 0.0, 2.039265], [0.0, 2.7705, 2.039265], [2.7705, 0.0, 6.117796], [0.0, 2.7705, 6.117796]]}, "structure_after_relaxing_A": {"symbols": ["O", "O", "O", "O", "O", "O", "O", "O", "O", "O", "O", "O", "Al", "Y", "Y", "Al", "La", "La", "La", "La"], "cell": [[5.541, 0.0, 0.0], [0.0, 5.541, 0.0], [0.206955, 0.0, 8.291079]], "positions": [[1.232497, 1.524197, 7.881168], [4.063397, 1.06667, 0.422011], [1.684557, 4.47433, 7.869068], [4.515457, 4.016803, 0.40991], [0.544003, 0.109454, 1.938675], [2.329974, 2.879954, 2.206864], [1.396375, 1.70383, 4.56755], [3.89952, 1.246303, 3.735629], [1.848434, 4.294697, 4.55545], [4.35158, 3.83717, 3.723528], [5.203951, -0.109454, 6.352403], [3.41798, 2.661046, 6.084215], [0.0, -0.0, -0.0], [2.7705, 2.7705, -0.0], [0.103477, -0.0, 4.145539], [2.873977, 2.7705, 4.145539], [2.896661, -0.183372, 2.100224], [-0.022683, 2.587128, 2.045315], [2.851294, 0.183372, 6.190854], [0.229638, 2.953872, 6.245764]]}}], "superlattice": {"thicknesses_A": {"K₀.₅Na₀.₅Ta₀.₅Sb₀.₅O₃": 21.7, "LaAl₀.₅Y₀.₅O₃": 26.9}, "atoms_held": [1, 3, 6, 8, 11, 14, 17, 20, 23, 26, 29, 31, 34, 36, 39, 42, 45, 48, 51, 53, 56, 59, 63, 66, 70, 73, 76, 79, 82, 85, 89, 92, 95, 98, 102, 105, 108, 111, 115, 118], "structure_before_relaxing_A": {"symbols": ["O", "O", "O", "O", "O", "O", "O", "O", "O", "O", "O", "O", "O", "O", "O", "O", "O", "O", "O", "O", "O", "O", "O", "O", "O", "O", "O", "O", "O", "O", "O", "O", "O", "Ta", "Ta", "Ta", "Sb", "Sb", "Sb", "Sb", "Sb", "Ta", "Ta", "Ta", "K", "K", "K", "Na", "Na", "Na", "K", "K", "Na", "Na", "Na", "O", "O", "O", "O", "O", "O", "O", "O", "O", "O", "O", "O", "O", "O", "O", "O", "O", "O", "O", "O", "O", "O", "O", "O", "O", "O", "O", "O", "O", "O", "O", "O", "O", "O", "O", "O", "O", "O", "O", "Al", "Al", "Al", "Y", "Y", "Y", "Y", "Y", "Y", "Y", "Al", "Al", "Al", "La", "La", "La", "La", "La", "La", "La", "La", "La", "La", "La", "La", "La"], "cell": [[5.541, 0.0, 0.0], [0.0, 5.541, 0.0], [0.672356, 0.000127, 48.676526]], "positions": [[1.972185, 1.476143, 48.546615], [1.299739, 1.476062, 7.772096], [1.299649, 1.476108, 15.674103], [4.097573, 1.329503, 7.904369], [4.097483, 1.329549, 15.806376], [2.115693, 4.21167, 48.674163], [1.443247, 4.211589, 7.899644], [1.443157, 4.211635, 15.801651], [4.241081, 4.06503, 8.031918], [4.240991, 4.065076, 15.933925], [0.073264, 0.108668, 1.976892], [5.614174, 0.108714, 9.878899], [5.614084, 0.10876, 17.780906], [2.655916, 2.701613, 1.974086], [2.655826, 2.701659, 9.876093], [2.655736, 2.701705, 17.7781], [1.294817, 1.470362, 4.08095], [1.294727, 1.470408, 11.982957], [1.294637, 1.470454, 19.884964], [4.100206, 1.327526, 3.945852], [4.100116, 1.327572, 11.847859], [4.100026, 1.327618, 19.749866], [1.440704, 4.21352, 3.956155], [1.440614, 4.213566, 11.858162], [1.440524, 4.213612, 19.760169], [4.246092, 4.070684, 3.821057], [4.246002, 4.07073, 11.723064], [4.245912, 4.070776, 19.625071], [5.467645, 5.432378, 5.925115], [5.467555, 5.432424, 13.827122], [2.884994, 2.839432, 5.927921], [2.884904, 2.839478, 13.829928], [2.884814, 2.839524, 21.731935], [0.0, 0.0, 0.0], [5.54091, 4.6e-05, 7.902007], [5.54082, 9.2e-05, 15.804014], [2.77041, 2.770546, 7.902007], [2.77032, 2.770592, 15.804014], [5.540955, 2.3e-05, 3.951003], [5.540865, 6.9e-05, 11.85301], [5.540775, 0.000115, 19.755017], [2.770455, 2.770523, 3.951003], [2.770365, 2.770569, 11.85301], [2.770275, 2.770615, 19.755017], [2.781362, 5.529446, 1.975465], [2.781272, 5.529492, 9.877472], [2.781182, 5.529538, 17.779479], [5.561482, 2.749379, 1.975528], [5.561392, 2.749425, 9.877535], [5.561302, 2.749471, 17.779542], [2.759548, 0.0116, 5.926542], [2.759458, 0.011646, 13.828549], [5.520428, 2.791667, 5.926479], [5.520338, 2.791713, 13.828486], [5.520248, 2.791759, 21.730493], [1.077034, 1.524324, 23.393378], [1.283989, 1.524324, 31.684457], [1.490944, 1.524324, 39.975536], [4.114889, 1.066797, 24.2253], [4.321844, 1.066797, 32.516379], [4.528799, 1.066797, 40.807458], [4.063397, 1.06667, 0.422011], [1.529094, 4.474457, 23.381278], [1.736049, 4.474457, 31.672357], [1.943004, 4.474457, 39.963436], [4.566949, 4.01693, 24.213199], [4.773904, 4.01693, 32.504278], [4.980859, 4.01693, 40.795357], [4.515457, 4.016803, 0.40991], [0.595495, 0.10958, 25.741964], [0.80245, 0.10958, 34.033043], [1.009405, 0.10958, 42.324122], [2.381466, 2.880081, 26.010153], [2.588421, 2.880081, 34.301232], [2.795376, 2.880081, 42.592311], [1.447867, 1.703957, 28.370839], [1.654822, 1.703956, 36.661918], [1.861777, 1.703957, 44.952997], [3.951012, 1.246429, 27.538918], [4.157967, 1.246429, 35.829997], [4.364922, 1.246429, 44.121076], [1.899926, 4.294824, 28.358739], [2.106881, 4.294824, 36.649818], [2.313836, 4.294824, 44.940897], [4.403072, 3.837297, 27.526817], [4.610027, 3.837297, 35.817896], [4.816982, 3.837297, 44.108975], [5.048488, 5.431672, 21.864613], [5.255443, 5.431672, 30.155692], [5.462398, 5.431673, 38.446771], [5.669353, 5.431672, 46.73785], [3.469472, 2.661172, 29.887504], [3.676427, 2.661172, 38.178583], [3.883382, 2.661172, 46.469662], [5.592492, 0.000126, 23.803289], [5.799447, 0.000126, 32.094368], [6.006402, 0.000126, 40.385447], [2.821992, 2.770626, 23.803289], [3.028947, 2.770627, 32.094368], [3.235902, 2.770627, 40.385447], [2.7705, 2.7705, 0.0], [5.695969, 0.000126, 27.948828], [5.902924, 0.000126, 36.239907], [6.109879, 0.000126, 44.530986], [2.925469, 2.770626, 27.948828], [3.132424, 2.770626, 36.239907], [3.339379, 2.770627, 44.530986], [2.948153, 5.357754, 25.903513], [3.155108, 5.357754, 34.194592], [3.362063, 5.357754, 42.485671], [5.569809, 2.587255, 25.848604], [5.776764, 2.587254, 34.139683], [5.983719, 2.587255, 42.430762], [2.695831, 0.183498, 21.703064], [2.902786, 0.183498, 29.994143], [3.109741, 0.183498, 38.285222], [3.316696, 0.183498, 46.576301], [5.82213, 2.953998, 30.049053], [6.029085, 2.953998, 38.340132], [0.69504, 2.953999, 46.631211]]}, "structure_after_relaxing_A": {"symbols": ["O", "O", "O", "O", "O", "O", "O", "O", "O", "O", "O", "O", "O", "O", "O", "O", "O", "O", "O", "O", "O", "O", "O", "O", "O", "O", "O", "O", "O", "O", "O", "O", "O", "Ta", "Ta", "Ta", "Sb", "Sb", "Sb", "Sb", "Sb", "Ta", "Ta", "Ta", "K", "K", "K", "Na", "Na", "Na", "K", "K", "Na", "Na", "Na", "O", "O", "O", "O", "O", "O", "O", "O", "O", "O", "O", "O", "O", "O", "O", "O", "O", "O", "O", "O", "O", "O", "O", "O", "O", "O", "O", "O", "O", "O", "O", "O", "O", "O", "O", "O", "O", "O", "O", "Al", "Al", "Al", "Y", "Y", "Y", "Y", "Y", "Y", "Y", "Al", "Al", "Al", "La", "La", "La", "La", "La", "La", "La", "La", "La", "La", "La", "La", "La"], "cell": [[5.541, 0.0, 0.0], [0.0, 5.541, 0.0], [0.672356, 0.000127, 48.676526]], "positions": [[1.730265, 1.480515, 48.107246], [1.299739, 1.476062, 7.772096], [1.285106, 1.471122, 15.620463], [4.097573, 1.329503, 7.904369], [4.093671, 1.332017, 15.834067], [2.20573, 4.451939, 48.081863], [1.443247, 4.211589, 7.899644], [1.422927, 4.203734, 15.768446], [4.241081, 4.06503, 8.031918], [4.227225, 4.065329, 15.956691], [0.152207, 0.19315, 1.95743], [5.614174, 0.108714, 9.878899], [5.69612, 0.146688, 17.788552], [2.431074, 2.703906, 2.108449], [2.655826, 2.701659, 9.876093], [2.512889, 2.681336, 17.749663], [1.239113, 1.501532, 4.213811], [1.294727, 1.470408, 11.982957], [1.283333, 1.47533, 20.066688], [4.072487, 1.336806, 3.90904], [4.100116, 1.327572, 11.847859], [3.966, 1.154296, 19.665486], [1.426444, 4.264251, 4.036095], [1.440614, 4.213566, 11.858162], [1.605379, 4.323803, 19.924756], [4.23871, 4.087724, 3.772054], [4.246002, 4.07073, 11.723064], [4.374899, 3.92287, 19.372836], [5.411804, 5.422796, 5.941801], [5.467555, 5.432424, 13.827122], [2.916918, 2.855469, 5.959219], [2.884904, 2.839478, 13.829928], [3.161978, 2.841105, 21.610795], [-0.067029, -0.038248, 0.017601], [5.54091, 4.6e-05, 7.902007], [5.541573, -0.003202, 15.798895], [2.77041, 2.770546, 7.902007], [2.754805, 2.764069, 15.794016], [5.519932, 0.021696, 3.982492], [5.540865, 6.9e-05, 11.85301], [5.537313, -0.036818, 19.762459], [2.728773, 2.785029, 3.977588], [2.770365, 2.770569, 11.85301], [2.843419, 2.761191, 19.720306], [2.76125, 5.506295, 2.04135], [2.781272, 5.529492, 9.877472], [2.776639, 5.495293, 17.7293], [5.556392, 2.734685, 2.223319], [5.561392, 2.749425, 9.877535], [5.578342, 2.700663, 17.650664], [2.750323, 0.025557, 5.95386], [2.759458, 0.011646, 13.828549], [5.500953, 2.811579, 5.992681], [5.520338, 2.791713, 13.828486], [5.609323, 2.904839, 21.948383], [1.16218, 1.450828, 23.430808], [1.283989, 1.524324, 31.684457], [1.497104, 1.518013, 39.954933], [4.135911, 1.012218, 24.104086], [4.321844, 1.066797, 32.516379], [4.533008, 1.058788, 40.76671], [3.829459, 0.875918, -0.091522], [1.62442, 4.499809, 23.58815], [1.736049, 4.474457, 31.672357], [1.947023, 4.463877, 39.946527], [4.581575, 4.04222, 24.250783], [4.773904, 4.01693, 32.504278], [4.982542, 4.008546, 40.757285], [4.708659, 3.74505, 0.206897], [0.578527, 0.138233, 25.789966], [0.80245, 0.10958, 34.033043], [1.01433, 0.093675, 42.24333], [2.418045, 2.859356, 26.026654], [2.588421, 2.880081, 34.301232], [2.814651, 2.847803, 42.535033], [1.460679, 1.711136, 28.391405], [1.654822, 1.703956, 36.661918], [1.87096, 1.671456, 44.839926], [3.957619, 1.241401, 27.556113], [4.157967, 1.246429, 35.829997], [4.382652, 1.228766, 44.068551], [1.919199, 4.302431, 28.347057], [2.106881, 4.294824, 36.649818], [2.313122, 4.269679, 44.799617], [4.431182, 3.831302, 27.531661], [4.610027, 3.837297, 35.817896], [4.829624, 3.816008, 44.032121], [5.184049, 5.312966, 21.665721], [5.258029, 5.433343, 30.16896], [5.462398, 5.431673, 38.446771], [5.725652, 5.345069, 46.59623], [3.478377, 2.669865, 29.894819], [3.676427, 2.661172, 38.178583], [3.867161, 2.673633, 46.372315], [5.679594, -0.012783, 23.923908], [5.799447, 0.000126, 32.094368], [6.008069, -0.007596, 40.345252], [2.84232, 2.744563, 23.821305], [3.028947, 2.770627, 32.094368], [3.242994, 2.761717, 40.351633], [2.775127, 2.785813, -0.004685], [5.702868, 0.011611, 27.971583], [5.902924, 0.000126, 36.239907], [6.130076, -0.030102, 44.407655], [2.944886, 2.769389, 27.953987], [3.132424, 2.770626, 36.239907], [3.34559, 2.760306, 44.448466], [2.968303, 5.348121, 25.898967], [3.155108, 5.357754, 34.194592], [3.36672, 5.342274, 42.421134], [5.606182, 2.611726, 25.837132], [5.776764, 2.587254, 34.139683], [6.002686, 2.571463, 42.36592], [2.715729, 0.099498, 21.914758], [2.90745, 0.186888, 29.993636], [3.109741, 0.183498, 38.285222], [3.339736, 0.205941, 46.423821], [5.826547, 2.958805, 30.048118], [6.029085, 2.953998, 38.340132], [0.674613, 2.917826, 46.489764]]}}, "run_times": ["r²SCAN relaxation of a strained layer in the DFT code, 4 runs (20 atoms): 40 to 144 s each on 16 vCPUs (Intel Xeon).", "r²SCAN bands and permittivity of a strained layer in the DFT code, 2 runs (20 atoms): 86 to 188 s each on 16 vCPUs (Intel Xeon).", "r²SCAN, HSE06, dielectric-dependent hybrid and spin–orbit levels of a strained layer in the DFT code, 2 runs (20 atoms): 160 to 167 s each on 16 vCPUs (Intel Xeon).", "r²SCAN relaxation of the superlattice (120 atoms): 234 s on 16 vCPUs (Intel Xeon)."]}